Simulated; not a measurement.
{"title": "Further dissociation, on bare W(110): first TiCl₄ dissociates at its bond to Cl; and in this step the fragment gives Cl to the face", "sort": "further dissociation", "process": "Steps of this sort occur in chemical vapour and atomic layer deposition. These molecules and this surface are one of many combinations that were calculated for comparison, and need not be a working process.", "equation": "TiCl₃* → TiCl₂* + Cl*", "notation": "A star marks what is bound to the surface.", "surface": "bare W(110), carrying the product of TiCl₄ → TiCl₃* + Cl*. Its Ti atom is bonded to four W of the face's own", "molecules": ["TiCl₄, titanium tetrachloride"], "series": [{"series": "on several surfaces: first TiCl₄ dissociates at its bond to Cl; and in this step the fragment gives Cl to the face", "what_changes": "the surface", "here": "bare W(110)"}, {"series": "on bare W(110): first TiL₄ dissociates at its bond to L; and in this step the fragment gives L to the face", "what_changes": "the ligand L", "here": "Cl"}, {"series": "on bare W(110): TiCl₄ loses one Cl after another, the first as it arrives from the gas", "what_changes": "the number of ligands already lost", "here": 1}], "method": {"slab": "The slab was cut from the bulk crystal, with 4 atomic layers. The lowest 2 are held at the bulk's places. The cell has r²SCAN+rVV10's own lattice constants. For this record DFT relaxed all but the 32 held atoms of the slab's 69 (TiW₆₄Cl₄), in a periodic cell of 10.95 by 10.95 Å at 109° (1.13 nm²) that is 22.5 Å high.", "dft": "Plane-wave PAW DFT in our DFT code, with a cutoff of 510 eV (around which the plane waves fade out), a 3×3 mesh of k-points centred on Γ, Gaussian smearing of 0.2 eV and a dipole correction. Structures were converged on r²SCAN+rVV10's own forces, to 0.03 eV/Å unless a doubt says otherwise, by our optimiser, in which a learned potential only chooses the next point. Each energy is then a single point with a search for lower electronic states, magnetic ones included. The values in rev-vdW-DF2 and RPBE are such single points on r²SCAN+rVV10's structures, and not those methods' own minima or saddles. RPBE has no dispersion term, so can put a state that dispersion binds, as it does a large adsorbed molecule, far too high.", "search": "Paths were searched with the potential PET-MAD (PET-MAD-S 1.6, learned from r²SCAN without spin), with D3(BJ) added. From 9 choices of reacting atoms it relaxed 202 poses with the bonds half made, tried to climb from 21 of them to saddles, and drove the bonds from 20 other starts, and found 29 paths, repeats included. The choices were of these sorts: towards a W atom bonded to one Cl, one Ti and ten W; towards a W atom bonded to ten W; towards a W atom bonded to one Ti and ten W. A second learned potential made 146 further searches for saddles. The path that is given began as the second potential's proposal. 9 of the lowest paths were then tried in DFT. The record gives one that runs downhill from the gas if there is one, and otherwise the lowest, preferring those without side reactions. A lower path, or another reaction altogether, may exist.", "zero_point_terms": "They are harmonic, from the vibrations of 7 atoms at and around the reacting bonds, with all the others held. Each is for r²SCAN+rVV10's own states, and needn't suit a method whose value is between others.", "warnings": "The optimiser's points go through the program's interface for dynamics, which can warn of a trajectory's energy whenever the search jumps to an unrelated structure. A real change of electronic state at a given structure shows against its single point, and is then listed as a doubt."}, "known_errors": ["This sort of step hasn't been checked against measurements. Where 17 of our saddles' energies from the gas were set against experiments, mostly for small molecules on silicon and metals, r²SCAN+rVV10 was off by 0.38 eV on average (70% of their mean size), and too low in 16. On the same structures the error was 0.30 eV (55%) in rev-vdW-DF2, 0.28 eV (51%) in RPBE.", "In 97 random steps of this kind, searched with one potential, a second search with twice the tries found a path more than 0.1 eV lower, or one with no barrier, in 16, where barriers averaged 0.9 eV. Three slower ones hadn't ended, and neither search can find a mechanism that wasn't among its routes.", "On our structures, mostly of non-metals, VASP's single points repeated 133 of r²SCAN+rVV10's barriers to 0.008 eV on average (1% of their mean size), and 159 reaction energies to 0.012 eV (1%). A finer k-mesh moved such values by under 0.01 eV on average (under 1%), and by 0.17 eV at most.", "Energies are electronic ones, extrapolated to no smearing, with no zero-point, thermal or entropy terms and no spin–orbit coupling. They hold for this slab and coverage, and the slab's size wasn't varied for this case."], "doubts": ["Some of these results are doubtful; see the notes after them."], "reacting_bonds": {"site_and_mechanism": "towards a W atom bonded to one Cl, one Ti and ten W", "bonds_to_break": ["Ti65–Cl68"]}, "outcome": "No barrier was found along this path. DFT followed it downhill to the reacted state. It starts 0.05 eV above the surface before the step. That took a rough scan of the bonds' lengths out of a shallow minimum, which rose by no more than 0.01 eV. The path's largest rise is from the surface before the step to the path's start.", "values": [{"quantity": "barrier from the path's start to its end", "definition": "No saddle was found, in r²SCAN+rVV10. The other methods didn't test that.", "eV": {"r²SCAN+rVV10": 0.0}}, {"quantity": "largest rise", "definition": "Each method's own largest rise from one state to a later one, between the reactants and the products, among the states that it calculated. In r²SCAN+rVV10 it's from the surface before the step to the path's start.", "eV": {"r²SCAN+rVV10": 0.05, "rev-vdW-DF2": 0.08, "RPBE": 0.18}, "agreement": "The slab's 2 methods with dispersion span 0.03 eV.", "zero_point_term_to_add_eV": {"r²SCAN+rVV10": 0.0}}, {"quantity": "reaction energy", "definition": "The energy of the path's end less that of the surface before the step. It's negative where the step releases energy. The product is the minimum in which this path ends, and may not be the lowest.", "eV": {"r²SCAN+rVV10": -0.12, "rev-vdW-DF2": -0.06, "RPBE": 0.03}, "agreement": "The slab's 2 methods with dispersion agree on the sign, and span 0.06 eV, or 50% of r²SCAN+rVV10's value.", "zero_point_term_to_add_eV": {"r²SCAN+rVV10": 0.01}}, {"quantity": "reaction energy to the lowest product found", "definition": "The same equation's energy, to the lowest product of a separate search over sites and conformers, which a learned potential proposed and DFT relaxed. No path to that product was calculated. This case's series take this value. Its route or site, before it relaxed: towards a W atom bonded to ten W. In it Ti65 is bonded to Cl68, Cl69, W51, W62, W63 and W50; Cl67 is bonded to W55, W54 and W59.", "eV": {"r²SCAN+rVV10": -0.55, "rev-vdW-DF2": -0.52, "RPBE": -0.23}, "agreement": "The slab's 2 methods with dispersion agree on the sign, and span 0.03 eV, or 5% of r²SCAN+rVV10's value. RPBE, without dispersion, has the same sign as r²SCAN+rVV10."}], "states": {"about": "All of these are r²SCAN+rVV10's, unless a key names another method. An atom's number is its place in the cell, and a bonded neighbour is any atom within about 1.3 times the sum of the covalent radii, which at a saddle can be a mere contact. Energies count from the surface before the step, with any arriving gas far away. A d band's centre is taken from 10 eV below the Fermi level to 5 eV above. The dipole is the whole cell's, and is positive where its positive end is on top.", "in_order": [{"state": "the surface before the step", "is": "a minimum", "energy_eV": 0.0, "lengths_Å": {"Ti65–Cl68": 2.33}, "bonded_neighbours_Å": {"Ti65": "Cl69 2.22, Cl68 2.33, Cl67 2.34, W56 2.64, W51 2.97, W55 3.04, W52 3.27", "Cl68": "Ti65 2.33, W51 2.51"}, "bader_charges_e": {"Ti65": 1.57, "Cl68": -0.63}, "work_function_eV": 5.0, "d_band_centres_from_the_fermi_level_eV": {"Ti65": 0.59}, "dipole_e_Å": 0.05}, {"state": "the path's start", "is": "a minimum", "energy_eV": 0.05, "lengths_Å": {"Ti65–Cl68": 2.62}, "bonded_neighbours_Å": {"Ti65": "Cl69 2.22, Cl67 2.35, Cl68 2.62, W51 2.71, W56 2.77, W55 2.95, W52 3.19", "Cl68": "W51 2.52, W50 2.62, Ti65 2.62"}, "bader_charges_e": {"Ti65": 1.51, "Cl68": -0.65}, "work_function_eV": 5.02, "dipole_e_Å": 0.04, "other_bonds_since_the_reactants": "W50–Cl68 formed"}, {"state": "the path's end", "is": "a minimum", "energy_eV": -0.12, "lengths_Å": {"Ti65–Cl68": 3.44}, "bonded_neighbours_Å": {"Ti65": "Cl69 2.23, Cl67 2.33, W56 2.64, W51 2.75, W55 2.99, W52 3.06", "Cl68": "W50 2.48, W62 2.55, W51 2.59"}, "bader_charges_e": {"Ti65": 1.47, "Cl68": -0.64}, "work_function_eV": 5.04, "dipole_e_Å": 0.02, "other_bonds_since_the_reactants": "W50–Cl68 and W62–Cl68 formed"}]}, "structures": {"about": "Positions in Å of the reacting groups and the atoms that hold them, with the vacuum along +z. The slab is periodic in its plane, so two bonded atoms may be printed a cell apart. The minima and saddles are r²SCAN+rVV10's.", "the path's start": "W50 6.41 -2.61 12.69; W51 5.42 -0.01 12.66; W52 4.63 2.52 12.74; W55 8.25 0.04 12.70; W56 7.30 2.59 12.65; W62 3.62 -2.59 12.61; Ti65 6.54 1.10 14.87; Cl67 8.56 -0.07 15.20; Cl68 5.57 -1.33 14.81; Cl69 5.79 2.31 16.57", "the path's end": "W50 6.44 -2.65 12.65; W51 5.44 0.02 12.70; W52 4.63 2.52 12.73; W55 8.22 0.02 12.76; W56 7.31 2.61 12.63; W62 3.63 -2.56 12.67; Ti65 6.54 1.37 14.83; Cl67 8.27 -0.12 15.27; Cl68 5.14 -1.76 14.56; Cl69 5.59 2.29 16.63"}, "notes_on_the_results": {"doubts": ["The prepared surface is metastable. In r²SCAN+rVV10 the step before also gave a product 0.24 eV lower, in which a further proton or ligand had moved."]}, "run_times": ["search for the lowest product with the learned potential PET-MAD and D3(BJ), 2 runs (69 atoms): 193 to 222 s each on 16 vCPUs (AMD EPYC).", "first guesses at the step's saddles with the learned potential PET-MAD and D3(BJ), 2 runs (69 atoms): 193 to 269 s each on 16 vCPUs (AMD EPYC).", "relaxations with a learned potential, and not DFT, 2 runs (69 atoms): 19 to 50 s each on one shared H100.", "checks of the proposed structures with the learned potential PET-MAD and D3(BJ), 3 runs (69 atoms): 23 to 39 s each on 8 vCPUs (AMD EPYC).", "r²SCAN+rVV10 relaxation in our DFT code, with the learned potential PET-MAD choosing the steps, 10 runs (64 to 69 atoms): 91 to 622 s each on 16 vCPUs (AMD EPYC, AMD EPYC 9755, AMD EPYC 9R45, Intel Xeon, Intel Xeon 6975P-C).", "r²SCAN+rVV10 single point in our DFT code, with a search for lower electronic states, 12 runs (64 to 69 atoms): 439 to 2,565 s each on 16 vCPUs (AMD EPYC, Intel Xeon).", "r²SCAN+rVV10 relaxation of a molecule in our DFT code, with the learned potential PET-MAD choosing the steps (5 atoms): 15 s on 8 vCPUs (AMD EPYC).", "r²SCAN+rVV10 single point of a molecule in our DFT code, with a search for lower electronic states (5 atoms): 28 s on 8 vCPUs (AMD EPYC).", "search for the step's paths with the learned potential PET-MAD and D3(BJ) (69 atoms): 1,084 s on 16 vCPUs (AMD EPYC).", "searches for saddles and their ends with a learned potential, and not DFT, 3 runs (69 atoms): 14 to 66 s each on one shared H100.", "turning groups about their bonds, with no energies: 2 s on 4 vCPUs (AMD EPYC).", "r²SCAN+rVV10 search for saddles and their ends in our DFT code, with the learned potential PET-MAD choosing the steps (69 atoms): 12,330 s on 16 vCPUs (Intel Xeon).", "rev-vdW-DF2 single point in our DFT code, with a search for lower electronic states, 4 runs (69 atoms): 296 to 870 s each on 16 vCPUs (AMD EPYC, Intel Xeon).", "RPBE single point in our DFT code, with a search for lower electronic states, 4 runs (69 atoms): 254 to 962 s each on 16 vCPUs (AMD EPYC, Intel Xeon).", "r²SCAN+rVV10 force constants by finite differences in our DFT code, 3 runs (69 atoms): 921 to 1,729 s each on 16 vCPUs (AMD EPYC)."]}